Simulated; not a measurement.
{"formula": "Ti3N", "space_group": "R-3c", "property": "surface energy and work function", "of": {"face": "(1 0 -1 0)", "termination": "Ti3N, with Ti3N at 1.48 Å beneath it as cut"}, "method": {"name": "r²SCAN on a slab", "program": "dft", "known_error": "In our r²SCAN tests, work functions were 0.2 eV too low on average and up to 0.7 (37 faces of 16 crystals), and five elements' mean surface energies within 21% of measurement; compounds' are untested."}, "notes": ["The surface stress is rough: in our test on one face of a metal, it went from 0.8 to 1.9 N/m with the mesh and the thickness.", "The cut breaks 48.4 Ti–Ti (2.91 to 3.08 Å) and 10.8 Ti–N (2.07 Å) bonds per nm², for the two new faces together.", "The slab is bare and stoichiometric. A learned potential (PET-OMat) chose its cut and starting positions, from which r²SCAN relaxed it. A reconstruction may have been missed, and no other thickness was tried."], "caution": "The crystal's structure or ground state is in some doubt; see the notes after the results.", "structure": {"cell": {"a": 5.131, "c": 14.483}, "sites": [["Ti", "18e", 0.3463, 0, 0.25], ["N", "6b", 0, 0, 0]], "relaxed_in": "r²SCAN", "starting_structure": "a calculated one, made by putting other elements into a structure from the Materials Project or the Crystallography Open Database and relaxing it with the learned potential PET-OMat", "slab": {"atoms": 56, "thickness_A": 10.4, "surface_cell": {"a": 5.13, "b": 14.48, "gamma": 90.0}}}, "values": {"surface_energy_J_per_m2": 2.48, "work_function_eV": 3.18, "tensile_surface_stress_averaged_over_directions_N_per_m": 1.8, "outer_atoms_move_out_from_slab_middle_A": {"Ti": -0.08, "N": -0.15}}, "ground_state": {"method": "r²SCAN", "program": "dft", "energy_above_hull_meV_per_atom": 27, "magnetic_order": "none"}, "notes_on_the_results": {"notes": ["The remaining notes are on the crystal's structure and ground state.", "Another structure of this formula, one from Alexandria in space group P6_322, lies 13 meV per atom below the crystal."]}, "run_times": {"this_property": ["The learned potential PET-OMat, first guess at the structure, which DFT may not use (8 atoms): 10 s on 4 vCPUs (AMD EPYC).", "The learned potential PET-OMat, screening and relaxations of candidate slabs, 3 runs (at most 112 atoms): from 33 s (1 face) to 2.9 min (13 faces) on 16 vCPUs (AMD EPYC), summing to 4.1 min.", "r²SCAN relaxation in a fixed cell, 3 runs (cell with vacuum): from 60 s (56 atoms, 24 k-points, 7 steps) to 2.9 min (80 atoms, 20 k-points, 7 steps) on 16 vCPUs (AMD EPYC), summing to 5.5 min.", "r²SCAN single point, 3 runs: from 96 s (16 atoms, 1,015 k-points) to 2.3 min (40 atoms, 70 k-points, cell with vacuum) on 16 vCPUs (AMD EPYC), summing to 6.2 min.", "r²SCAN single point, 3 runs: from 70 s (8 atoms, 1,936 k-points) to 4.2 min (56 atoms, 44 k-points, cell with vacuum) on 4 vCPUs (Intel Xeon), summing to 8.9 min.", "r²SCAN relaxation in a fixed cell (24 atoms, 64 k-points, cell with vacuum, 5 steps): 58 s on 16 vCPUs (Intel Xeon).", "r²SCAN relaxation in a fixed cell (48 atoms, 40 k-points, cell with vacuum, 6 steps): 6 s on one H100 GPU.", "r²SCAN single point, 2 runs: 21 s (8 atoms, 1,694 k-points) and 92 s (24 atoms, 121 k-points, cell with vacuum) on 4 vCPUs.", "r²SCAN single point (48 atoms, 77 k-points, cell with vacuum): 77 s on 16 vCPUs (AMD EPYC).", "r²SCAN single point (16 atoms, 1,078 k-points): 4 s on one H100 GPU.", "Together these used 5.5 vCPU-hours and 10 s of an H100.", "These runs were for 5 cuts of its faces together."]}}